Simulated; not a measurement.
{"formula": "ZnIn2F4", "space_group": "I4/mmm", "property": "relaxed structure and formation energy", "method": {"name": "r²SCAN", "program": "dft", "known_error": "On oxides and halides in our tests, it missed measured formation enthalpies by 0.07 eV per atom and volumes by 1% on average. Its competing phases and elements may have used any of our builds. Put on one zero, their energies agreed within 0.13 meV per atom in nine of ten, but about one magnetic run in fifty ended in another state."}, "notes": ["A learned potential took the relaxation's first steps, and DFT finished it. No distortion of lower symmetry was looked for, except any that an order of spins or orbitals brings, so the crystal may be unstable against one.", "The hull is built from a list of measured and predicted phases of these elements, in the same method. Most of those were relaxed by a learned potential and then loosely by DFT, which in a few left the potential's cell as it was.", "A label such as F1 counts that element's sites, in the structure's order.", "The formation energy is relative to hcp Zn, tetragonal In and F₂ molecules.", "Our list of phases has no other structure of this formula, so none was compared.", "The gap of a halide in r²SCAN is typically 25 to 35% too narrow, by our tests."], "structure": {"cell": {"a": 4.061, "c": 14.239}, "sites": [["Zn", "2a", 0, 0, 0], ["In", "4e", 0, 0, 0.3526], ["F", "4c", 0, 0.5, 0], ["F", "4e", 0, 0, 0.1398]], "relaxed_in": "r²SCAN", "before_relaxation": {"source": "a calculated one from the Alexandria database", "space_group": "I4/mmm", "cell": {"a": 4.162, "c": 14.102}, "sites": [["Zn", "2a", 0, 0, 0], ["In", "4e", 0, 0, 0.3515], ["F", "4c", 0, 0.5, 0], ["F", "4e", 0, 0, 0.1442]]}}, "values": {"formation_energy_eV_per_atom": -2.074, "energy_above_hull_meV_per_atom": 107, "cohesive_energy_eV_per_atom": 3.47, "band_gap_eV": 2.86, "gap_is_direct": false, "least_direct_gap_eV": 2.94, "density_g_per_cm3": 5.25, "volume_Å3_per_atom": 16.77, "magnetic_order": "none", "dimensions_of_bonding": 3, "is_polar": false, "nearest_neighbours_Å": {"Zn–F": 1.99, "In–F": 2.87}, "neighbours": {"Zn": "6 F (2 at 1.99 and 4 at 2.03 Å) [ZnF₆ octahedron]", "In": "9 F (4 at 2.87, 4 at 2.92 and 1 at 3.03 Å)", "F1": "2 Zn at 2.03 Å (180° apart) and 4 In at 2.92 Å", "F2": "1 Zn at 1.99 Å and 5 In (4 at 2.87 and 1 at 3.03 Å)"}, "shortest_distances_of_other_pairs_Å": {"Zn–In": 3.56}, "lowest_mixture_of_other_formulas": [{"formula": "InF2", "space_group": "C2/c", "share_of_atoms": 0.429, "formation_energy_eV_per_atom": -2.498, "structure_is_from": "Alexandria"}, {"formula": "ZnF2", "space_group": "P4_2/mnm", "share_of_atoms": 0.429, "formation_energy_eV_per_atom": -2.591, "structure_is_from": "the Materials Project"}, {"formula": "In", "share_of_atoms": 0.143}], "energy_above_that_mixture_meV_per_atom": 107}, "notes_on_the_results": {"notes": ["Through its 6 F, Zn shares faces with 8 In, and corners with 4 Zn (Zn–F–Zn 180°) and 2 In. Through its 9 F, In shares faces with 4 Zn and 5 In, edges with 4 In, and corners with 1 Zn and 8 In.", "No moments survive from a start with parallel spins.", "The band gap is indirect, from a point near k = (0.4, 0, 0) to a point near k = (0.44, 0, 1). At their nearest, the two edges' k-points lie 0.25 Å⁻¹ apart. The least direct gap lies at a point near k = (0.44, 0, 1). Here k is in the reciprocal axes of the conventional cell."]}, "run_times": {"relaxation_and_ground_state": ["The learned potential PET-MAD, first guess at the structure, which DFT may not use (7 atoms): 16 s on 4 vCPUs (AMD EPYC).", "r²SCAN single point (7 atoms, 72 k-points, spin-polarised): 9 s on 4 vCPUs (Intel Xeon).", "r²SCAN relaxation, 2 runs (7 atoms): 14 s (400 k-points, 2 steps) and 17 s (72 k-points, 7 steps) on 4 vCPUs (Intel Xeon).", "r²SCAN single point with band energies, 2 runs (7 atoms, 72 k-points): 6 s (bands at 15 k-points) and 8 s (bands at 54 k-points) on 4 vCPUs (Intel Xeon).", "Together these used 4.7 vCPU-minutes."]}}